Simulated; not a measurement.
{"formula": "K4Ru2OCl10", "space_group": "I4/mmm", "property": "lattice thermal conductivity", "of": {"temperature_K": 600}, "method": {"name": "the phonons' Boltzmann equation with three-phonon, four-phonon and isotope scattering, and wave-like tunnelling between branches, on forces from r²SCAN+rVV10", "program": "The DFT code, phono3py 4.13 and FourPhonon 1.3, with our own scripts for the force constants", "known_error": "In our tests near 300 K, some in PBEsol, crystals that were too anharmonic for this method or had imaginary modes came out at 0.3 to 4 times the measured value."}, "notes": ["The crystal is taken as perfectly ordered, and any mixing of its elements on one kind of site, as in a solid solution, would usually lower the conductivity, and greatly if their masses differ widely.", "An element's sites are numbered in the order in which the structure lists them.", "Wavevectors q are in the reciprocal axes of the conventional cell."], "caution": "Some of these results are doubtful; see the notes after them.", "values": {"conductivity_W_per_m_K": null}, "structure": {"cell": {"a": 7.055, "c": 16.827}, "sites": [["K", "4c", 0, 0.5, 0], ["K", "4d", 0, 0.5, 0.25], ["Ru", "4e", 0, 0, 0.1059], ["O", "2a", 0, 0, 0], ["Cl", "4e", 0, 0, 0.2436], ["Cl", "16m", 0.2381, 0.2381, 0.114]], "relaxed_in": "r²SCAN+rVV10", "starting_structure": "a calculated one from the Materials Project"}, "ground_state": {"method": "r²SCAN+rVV10", "program": "dft", "energy_above_hull_meV_per_atom": 0, "magnetic_order": "none"}, "notes_on_the_results": {"notes": ["The conductivity isn't settled, since at 600 K the calculated widths of its phonons are on average 16.4% of their frequencies, counting none as over 100%, and we trust this perturbation theory only up to 8%. Without four-phonon scattering, whose calculated rates are unsure once they are so high, the mean width would be 8.4%. The fitted force constants give no imaginary phonon.", "The solution itself came to 0.36 W/(m K), as a mean over directions. That and the figures below may be far off, and count as no values. In our tests, crystals that were too anharmonic mostly came out at 0.4 to 0.9 times their measured conductivities, but CuI at 4 times. The force constants were fitted to the forces in 68 randomly displaced supercells, with Born charges found by perturbation theory with r²SCAN.", "By direction, the solution came to 0.34 W/(m K) in the plane of a and b, and 0.40 along c.", "The heat capacity is 1.64 MJ/(m³ K). In displacements as large as classical thermal motion's, the cubic forces are 25% of the harmonic ones. The strongest bonds set that figure, which says little of a loosely held atom. Over all the modes, most of which carry little heat, the phonons' widths are on average 16.4% of their frequencies, and would be 8.4% without four-phonon scattering. Four-phonon collisions make 32% of the scattering of those that carry the heat.", "Half of the heat is carried by phonons below 31 cm⁻¹, and nine tenths below 171, in a spectrum that reaches 952 and whose widest gap runs from 505 to 946. Half is carried by free paths of over 3.7 nm, in modes that hold 0.76% of the heat capacity. Half is carried by phonons that are faster than 1.8 km/s, and half by those that live longer than 1.6 ps. These medians follow whichever modes still carry the heat, so more scattering can raise them.", "By frequency, in steps of 50 cm⁻¹ from zero, the shares of the heat are 74, 10, 5, 2, 0, 2 and 6%, with 1% above 350. By branch, counted from the lowest at each wavevector, the first 6 carry 28, 25, 20, 3, 2 and 1%, and the other 45 together 20%.", "These are the 8 modes with the largest shares of the heat on this mesh of 486 wavevectors, each with its number of equivalent wavevectors, its frequency, speed and lifetime, and their joint share: branch 3 at q = (1/9, 0, 0), ×4, 18 cm⁻¹, 3.3 km/s, 4.1 ps, 3.9%; branch 1 at q = (1/9, 0, 1/3), ×8, 16 cm⁻¹, 1.9 km/s, 6.2 ps, 3.8%; branch 2 at q = (1/9, 0, 0), ×4, 12 cm⁻¹, 2.2 km/s, 8.1 ps, 3.4%; branch 3 at q = (1/9, 0, 1/3), ×8, 31 cm⁻¹, 3.4 km/s, 1.6 ps, 3.1%; branch 1 at q = (1/9, 0, 0), ×4, 9 cm⁻¹, 1.7 km/s, 12 ps, 3.1%; branch 3 at q = (0, 0, 1/3), ×2, 24 cm⁻¹, 3.4 km/s, 4.1 ps, 2.8%; branch 2 at q = (1/9, 0, 1/3), ×8, 17 cm⁻¹, 2.0 km/s, 3.8 ps, 2.7%; branch 1 at q = (1/9, 1/9, 1/3), ×8, 17 cm⁻¹, 1.7 km/s, 4.7 ps, 2.1%. The modes nearest Γ also stand for the longer waves that the mesh misses, so their shares, and those of the lowest frequencies, depend on the mesh. The four-phonon rates are sampled at random, so the lifetime and share of a mode that is scattered mostly that way can be far off.", "It would be 30% higher without four-phonon scattering, 1% higher with one isotope of each element, and the same by relaxation times, which treat every collision as resisting the flow. Tunnelling between modes gives 56% of it, or 0.20 W/(m K), which is left out of the shares of the heat above. Our own correction for the longest sound waves, which phono3py's mesh samples poorly, gives 6% of the conductivity. In grains of 100 nm, whose walls scatter every phonon, it is 0.35 W/(m K), or 97% as much. That includes 0.20 W/(m K) of tunnelling, which was calculated again with the walls' scattering added to the modes' widths. Of the heat in those grains, tunnelling aside, half is carried below 31 cm⁻¹ and nine tenths below 179, and the lowest three branches carry 72%. With tunnelling, the conductivity within such a grain is 0.33 W/(m K) along a, 0.33 along b and 0.39 along c. Tunnelling isn't calculated again for the mean values without four-phonon scattering and with one isotope of each element, but is held at 0.20 W/(m K).", "By the fitted force constants, the lowest optical mode at Γ is 52 cm⁻¹, with 84% of its kinetic energy on Cl (44% on Cl2 and 40% on Cl1); and the lowest mode of the waves that double the cell, at q = (1/2, 0, 1/2), is 37 cm⁻¹, moving the atoms mostly perpendicular to c, with 56% of its kinetic energy on Cl (41% on Cl2 and 15% on Cl1), 32% on Ru and 11% on K. Under 40 cm⁻¹ the fit can be off by tens of cm⁻¹, and can hide a weak instability. A mode can be low because its atoms are heavy, so these shares needn't show which atom is held most loosely.", "At 600 K its phonons are strongly damped. Heat then also shifts their frequencies, which is left out, and can change the value by a third or more.", "A separate calculation of its harmonic spectrum, by frozen waves, found no imaginary mode at its own wavevectors.", "The remaining notes are on the crystal's structure and ground state.", "At its size, the gap in r²SCAN+rVV10 is typically 20 to 40% too narrow, by our tests, and can be under half the real one."]}, "run_times": {"this_property": ["Drawing of randomly displaced supercells: 2 s on 4 vCPUs (Intel Xeon).", "r²SCAN+rVV10 single point, 72 runs: from 8 s (51 atoms, 4 k-points) to 47 s (85 atoms, 12 k-points) on 16 vCPUs (AMD EPYC), summing to 22 min.", "r²SCAN DFPT permittivity and Born charges with their ground state (17 atoms, 147 k-points, further k-points of its own for the field's response): 31 s on 16 vCPUs (AMD EPYC).", "phono3py and FourPhonon, phonon Boltzmann transport with three-phonon scattering and randomly sampled four-phonon processes, after a fit of force constants to given forces (17 atoms, 486 three-phonon q-points): 4.0 min on 16 vCPUs (Intel Xeon).", "Together these used 7.2 vCPU-hours."]}}